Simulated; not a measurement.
{"series": "Selective deposition: each precursor on a layer of SiMe₃(NMe₂) [(dimethylamino)trimethylsilane] on bare Ta(110)", "what_changes": "the precursor", "about": "These values are gathered from the members' own records, and the series may have further members that aren't given here. A pair of members is compared in the methods that have both. The methods disagree on it if two put it in opposite orders, each by more than any stated margin, and it's otherwise too close to tell if one is within that margin. Signs are counted likewise. A percentage is null where the mean size is within the margin. Agreement between methods doesn't show that they're right.", "quantities": [{"quantity": "the whole precursor's adsorption energy on the full layer, in eV", "methods_and_checks": ["Plane-wave PAW DFT on slabs in the DFT code. Learned potentials proposed the structures, r²SCAN+rVV10 converged them, and any other method is a single point on those. Energies have no zero-point terms. Each member has the fastest of its searched reactions, by transition-state theory at 250 °C and 10 Pa, so the sort can change along the series. A product can fall back until its by-product leaves, or until a further step uses it up, which is assumed to take a second. An H atom that splits off an arriving molecule on a metal is assumed not to return. The layer is one packing in a small periodic cell, on an ideal slab, and a missing molecule repeats in every cell. A real layer has a range of gaps, and boundaries and dirt, and can spread aside to make room. A co-reactant can also change it, as by hydrolysing a silane's remaining ligands. So these numbers don't say whether a real film grows. No barrier in a layer has been checked against a measurement. Forty cases on layers were searched again, from another seed and with twice the effort. In r²SCAN+rVV10, 76 bound states moved by 0.06 eV on average (5% of the binding), and three were lower by 0.2 to 0.9 eV. 126 reactions' tops moved by 0.15 eV (13% of their mean distance from the gas's level): 12 were lower by 0.2 to 1.3 eV, and 14 higher by 0.2 to 1.0. So the fastest rate at 250 °C moved over a hundredfold on 17 of 75 faces. Both searches share their potentials and their rules for sites, and can miss the same path. These are calculated steps on ideal slabs, and no forecast of whether or where a film grows, even where the methods agree. A rule that we built on such steps called 22 of 50 published cases of selective deposition rightly (44%), where always saying “no selectivity” gets 25."], "members": [{"member": "Hf(NMe₂)₄ [tetrakis(dimethylamido)hafnium]", "r²SCAN+rVV10": -0.92, "rev-vdW-DF2": -0.82, "optB88-vdW": -1.16}, {"member": "HfCl₄ [hafnium tetrachloride]", "note": "It binds more strongly beyond a barrier to its entry.", "r²SCAN+rVV10": -0.55, "rev-vdW-DF2": -0.5, "optB88-vdW": -0.71}, {"member": "MoCl₅ [molybdenum pentachloride]", "r²SCAN+rVV10": -6.84, "rev-vdW-DF2": -6.06, "optB88-vdW": -6.1}, {"member": "Ru(EtCp)₂ [bis(ethylcyclopentadienyl)ruthenium]", "r²SCAN+rVV10": -2.22, "rev-vdW-DF2": -1.61, "optB88-vdW": -1.76}, {"member": "Ru(tmm)(CO)₃ [tricarbonyl(trimethylenemethane)ruthenium]", "r²SCAN+rVV10": -6.75, "rev-vdW-DF2": -5.8, "optB88-vdW": -5.79}], "agreement": {"margin": 0.1, "all methods": {"on_each_member's_sign": {"agree": 5, "disagree": 0}, "on_each_pair's_order": {"agree": 9, "disagree": 0, "too_close_to_tell": 1}}, "rev-vdW-DF2 against r²SCAN+rVV10": {"on_each_member's_sign": {"agree": 5, "disagree": 0}, "on_each_pair's_order": {"agree": 9, "disagree": 0, "too_close_to_tell": 1}, "mean_difference": 0.498, "mean_absolute_difference_as_percent_of_the_mean_size": 14.4, "mean_absolute_difference_in_changes_between_members_as_percent_of_their_mean_size": 13.5}, "optB88-vdW against r²SCAN+rVV10": {"on_each_member's_sign": {"agree": 5, "disagree": 0}, "on_each_pair's_order": {"agree": 9, "disagree": 0, "too_close_to_tell": 1}, "mean_difference": 0.352, "mean_absolute_difference_as_percent_of_the_mean_size": 14.8, "mean_absolute_difference_in_changes_between_members_as_percent_of_their_mean_size": 17.9}}}, {"quantity": "the energy of the fastest reaction's top on the full layer, from the reactants, in eV", "methods_and_checks": ["Plane-wave PAW DFT on slabs in the DFT code. Learned potentials proposed the structures, r²SCAN+rVV10 converged them, and any other method is a single point on those. Energies have no zero-point terms. Each member has the fastest of its searched reactions, by transition-state theory at 250 °C and 10 Pa, so the sort can change along the series. A product can fall back until its by-product leaves, or until a further step uses it up, which is assumed to take a second. An H atom that splits off an arriving molecule on a metal is assumed not to return. The layer is one packing in a small periodic cell, on an ideal slab, and a missing molecule repeats in every cell. A real layer has a range of gaps, and boundaries and dirt, and can spread aside to make room. A co-reactant can also change it, as by hydrolysing a silane's remaining ligands. So these numbers don't say whether a real film grows. No barrier in a layer has been checked against a measurement. Forty cases on layers were searched again, from another seed and with twice the effort. In r²SCAN+rVV10, 76 bound states moved by 0.06 eV on average (5% of the binding), and three were lower by 0.2 to 0.9 eV. 126 reactions' tops moved by 0.15 eV (13% of their mean distance from the gas's level): 12 were lower by 0.2 to 1.3 eV, and 14 higher by 0.2 to 1.0. So the fastest rate at 250 °C moved over a hundredfold on 17 of 75 faces. Both searches share their potentials and their rules for sites, and can miss the same path. These are calculated steps on ideal slabs, and no forecast of whether or where a film grows, even where the methods agree. A rule that we built on such steps called 22 of 50 published cases of selective deposition rightly (44%), where always saying “no selectivity” gets 25."], "members": [{"member": "Hf(NMe₂)₄ [tetrakis(dimethylamido)hafnium]", "note": "Hf(NMe₂)₄ → C₈H₂₃HfN₄* + H*, by C–H scission.", "r²SCAN+rVV10": -0.14, "rev-vdW-DF2": 0.12, "optB88-vdW": -0.13}, {"member": "HfCl₄ [hafnium tetrachloride]", "note": "HfCl₄ → HfCl₄*, between the inhibitors. Its top is a constrained structure, and no saddle. Somewhere on its path inhibitors have moved across the face, with no barrier calculated for that.", "r²SCAN+rVV10": -0.32, "rev-vdW-DF2": -0.23, "optB88-vdW": -0.42}, {"member": "Ru(EtCp)₂ [bis(ethylcyclopentadienyl)ruthenium]", "note": "No further reaction was searched, since in the learned potential the precursor reacts freely with the face itself. The products of scission of its Ru–EtCp bond didn't keep their bonds as DFT relaxed them."}, {"member": "Ru(tmm)(CO)₃ [tricarbonyl(trimethylenemethane)ruthenium]", "note": "Ru(tmm)(CO)₃ → C₇H₅O₃Ru* + H*, by C–H scission. Somewhere on its path inhibitors have moved across the face, with no barrier calculated for that.", "r²SCAN+rVV10": -6.35, "rev-vdW-DF2": -5.43, "optB88-vdW": -5.4}], "agreement": {"margin": 0.1, "all methods": {"on_each_member's_sign": {"agree": 2, "disagree": 1}, "on_each_pair's_order": {"agree": 3, "disagree": 0}}, "rev-vdW-DF2 against r²SCAN+rVV10": {"on_each_member's_sign": {"agree": 2, "disagree": 1}, "on_each_pair's_order": {"agree": 3, "disagree": 0}, "mean_difference": 0.423, "mean_absolute_difference_as_percent_of_the_mean_size": 18.6, "mean_absolute_difference_in_changes_between_members_as_percent_of_their_mean_size": 13.4}, "optB88-vdW against r²SCAN+rVV10": {"on_each_member's_sign": {"agree": 3, "disagree": 0}, "on_each_pair's_order": {"agree": 3, "disagree": 0}, "mean_difference": 0.287, "mean_absolute_difference_as_percent_of_the_mean_size": 15.6, "mean_absolute_difference_in_changes_between_members_as_percent_of_their_mean_size": 16.9}}}, {"quantity": "the whole precursor's adsorption energy on the layer with one molecule missing, in eV", "methods_and_checks": ["Plane-wave PAW DFT on slabs in the DFT code. Learned potentials proposed the structures, r²SCAN+rVV10 converged them, and any other method is a single point on those. Energies have no zero-point terms. Each member has the fastest of its searched reactions, by transition-state theory at 250 °C and 10 Pa, so the sort can change along the series. A product can fall back until its by-product leaves, or until a further step uses it up, which is assumed to take a second. An H atom that splits off an arriving molecule on a metal is assumed not to return. The layer is one packing in a small periodic cell, on an ideal slab, and a missing molecule repeats in every cell. A real layer has a range of gaps, and boundaries and dirt, and can spread aside to make room. A co-reactant can also change it, as by hydrolysing a silane's remaining ligands. So these numbers don't say whether a real film grows. No barrier in a layer has been checked against a measurement. Forty cases on layers were searched again, from another seed and with twice the effort. In r²SCAN+rVV10, 76 bound states moved by 0.06 eV on average (5% of the binding), and three were lower by 0.2 to 0.9 eV. 126 reactions' tops moved by 0.15 eV (13% of their mean distance from the gas's level): 12 were lower by 0.2 to 1.3 eV, and 14 higher by 0.2 to 1.0. So the fastest rate at 250 °C moved over a hundredfold on 17 of 75 faces. Both searches share their potentials and their rules for sites, and can miss the same path. These are calculated steps on ideal slabs, and no forecast of whether or where a film grows, even where the methods agree. A rule that we built on such steps called 22 of 50 published cases of selective deposition rightly (44%), where always saying “no selectivity” gets 25."], "members": [{"member": "Hf(NMe₂)₄ [tetrakis(dimethylamido)hafnium]", "r²SCAN+rVV10": -2.3, "rev-vdW-DF2": -1.66, "optB88-vdW": -1.78}, {"member": "HfCl₄ [hafnium tetrachloride]", "r²SCAN+rVV10": -3.07, "rev-vdW-DF2": -2.61, "optB88-vdW": -2.7}, {"member": "MoCl₅ [molybdenum pentachloride]", "r²SCAN+rVV10": -8.86, "rev-vdW-DF2": -7.82, "optB88-vdW": -7.68}, {"member": "Ru(EtCp)₂ [bis(ethylcyclopentadienyl)ruthenium]", "r²SCAN+rVV10": -3.43, "rev-vdW-DF2": -2.73, "optB88-vdW": -2.71}, {"member": "Ru(tmm)(CO)₃ [tricarbonyl(trimethylenemethane)ruthenium]", "r²SCAN+rVV10": -8.2, "rev-vdW-DF2": -6.97, "optB88-vdW": -6.76}], "agreement": {"margin": 0.1, "all methods": {"on_each_member's_sign": {"agree": 5, "disagree": 0}, "on_each_pair's_order": {"agree": 9, "disagree": 0, "too_close_to_tell": 1}}, "rev-vdW-DF2 against r²SCAN+rVV10": {"on_each_member's_sign": {"agree": 5, "disagree": 0}, "on_each_pair's_order": {"agree": 10, "disagree": 0}, "mean_difference": 0.814, "mean_absolute_difference_as_percent_of_the_mean_size": 15.7, "mean_absolute_difference_in_changes_between_members_as_percent_of_their_mean_size": 10.6}, "optB88-vdW against r²SCAN+rVV10": {"on_each_member's_sign": {"agree": 5, "disagree": 0}, "on_each_pair's_order": {"agree": 9, "disagree": 0, "too_close_to_tell": 1}, "mean_difference": 0.846, "mean_absolute_difference_as_percent_of_the_mean_size": 16.4, "mean_absolute_difference_in_changes_between_members_as_percent_of_their_mean_size": 15.3}}}, {"quantity": "the energy of the fastest reaction's top on the layer with one molecule missing, from the reactants, in eV", "methods_and_checks": ["Plane-wave PAW DFT on slabs in the DFT code. Learned potentials proposed the structures, r²SCAN+rVV10 converged them, and any other method is a single point on those. Energies have no zero-point terms. Each member has the fastest of its searched reactions, by transition-state theory at 250 °C and 10 Pa, so the sort can change along the series. A product can fall back until its by-product leaves, or until a further step uses it up, which is assumed to take a second. An H atom that splits off an arriving molecule on a metal is assumed not to return. The layer is one packing in a small periodic cell, on an ideal slab, and a missing molecule repeats in every cell. A real layer has a range of gaps, and boundaries and dirt, and can spread aside to make room. A co-reactant can also change it, as by hydrolysing a silane's remaining ligands. So these numbers don't say whether a real film grows. No barrier in a layer has been checked against a measurement. Forty cases on layers were searched again, from another seed and with twice the effort. In r²SCAN+rVV10, 76 bound states moved by 0.06 eV on average (5% of the binding), and three were lower by 0.2 to 0.9 eV. 126 reactions' tops moved by 0.15 eV (13% of their mean distance from the gas's level): 12 were lower by 0.2 to 1.3 eV, and 14 higher by 0.2 to 1.0. So the fastest rate at 250 °C moved over a hundredfold on 17 of 75 faces. Both searches share their potentials and their rules for sites, and can miss the same path. These are calculated steps on ideal slabs, and no forecast of whether or where a film grows, even where the methods agree. A rule that we built on such steps called 22 of 50 published cases of selective deposition rightly (44%), where always saying “no selectivity” gets 25."], "members": [{"member": "Hf(NMe₂)₄ [tetrakis(dimethylamido)hafnium]", "note": "Hf(NMe₂)₄ → C₈H₂₃HfN₄* + H*, by C–H scission.", "r²SCAN+rVV10": -2.0, "rev-vdW-DF2": -1.35, "optB88-vdW": -1.4}, {"member": "HfCl₄ [hafnium tetrachloride]", "note": "HfCl₄ → HfCl₃* + Cl*.", "r²SCAN+rVV10": -2.88, "rev-vdW-DF2": -2.44, "optB88-vdW": -2.5}, {"member": "MoCl₅ [molybdenum pentachloride]", "note": "MoCl₅ → MoCl₄* + Cl*.", "r²SCAN+rVV10": -8.82, "rev-vdW-DF2": -7.78, "optB88-vdW": -7.67}, {"member": "Ru(EtCp)₂ [bis(ethylcyclopentadienyl)ruthenium]", "note": "Ru(EtCp)₂ → Ru(EtCp)* + EtCp*.", "r²SCAN+rVV10": -3.38, "rev-vdW-DF2": -2.83, "optB88-vdW": -2.98}, {"member": "Ru(tmm)(CO)₃ [tricarbonyl(trimethylenemethane)ruthenium]", "note": "Ru(tmm)(CO)₃ → C₇H₅O₃Ru* + H*, by C–H scission.", "r²SCAN+rVV10": -7.67, "rev-vdW-DF2": -6.43, "optB88-vdW": -6.16}], "agreement": {"margin": 0.1, "all methods": {"on_each_member's_sign": {"agree": 5, "disagree": 0}, "on_each_pair's_order": {"agree": 10, "disagree": 0}}, "rev-vdW-DF2 against r²SCAN+rVV10": {"on_each_member's_sign": {"agree": 5, "disagree": 0}, "on_each_pair's_order": {"agree": 10, "disagree": 0}, "mean_difference": 0.784, "mean_absolute_difference_as_percent_of_the_mean_size": 15.8, "mean_absolute_difference_in_changes_between_members_as_percent_of_their_mean_size": 11.3}, "optB88-vdW against r²SCAN+rVV10": {"on_each_member's_sign": {"agree": 5, "disagree": 0}, "on_each_pair's_order": {"agree": 10, "disagree": 0}, "mean_difference": 0.808, "mean_absolute_difference_as_percent_of_the_mean_size": 16.3, "mean_absolute_difference_in_changes_between_members_as_percent_of_their_mean_size": 16.3}}}]}